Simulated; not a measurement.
{"formula": "Rh4IrPt7", "space_group": "P-3m1", "property": "orbital make-up of the electronic states", "method": {"name": "r²SCAN, with Löwdin's projections of the states", "program": "our DFT code", "known_error": "In our tests on 61 crystals, our DFT code and VASP agreed within 0.05 eV on a centre and 1 point on a share nine times in ten, but another choice of orbitals often changes a share by 10 to 60% of itself, and typically moves a centre by 0.1 eV, or by 0.3 for an early metal's d and 0.7 for a metal's p."}, "notes": ["Our DFT code projects the states on free atoms' orbitals, made orthogonal by Löwdin's method, and our own script averages over energy, so counts and shares are approximate.", "A shell's centre is the mean energy of the middle 80% of its filled states, over all its element's atoms, and its marks are the means around their 10% and 90% points. Its count includes its share of the bonds, so a formally empty shell has one too.", "Energies are from the Fermi level, and states are counted down to −12 eV. A shell may have gaps between its marks, so its centre is a mean and needn't be a level. Weight in a distant band can pull a mark far out, and the centre too.", "Densities of states are of both spins, and are converged to about 5%, except beside narrow peaks and in dips. Those at the Fermi level are averaged over about 0.1 eV, so beside a steep edge they take in its tail.", "The rest of the states lies in shells that aren't named, such as most elements' outer s, or in no orbital, as between the atoms. Most metals' empty p shells aren't projected on, so their neighbours' counts and shares take in part of that weight.", "These states are calculated without spin–orbit coupling, which would split Ir 5d and Pt 5d."], "structure": {"cell": {"a": 2.753, "c": 26.843}, "sites": [["Rh", "2d", "1/3", "2/3", 0.1654], ["Rh", "2d", "1/3", "2/3", 0.4177], ["Ir", "1a", 0, 0, 0], ["Pt", "1b", 0, 0, 0.5], ["Pt", "2c", 0, 0, 0.2483], ["Pt", "2d", "1/3", "2/3", 0.665], ["Pt", "2d", "1/3", "2/3", 0.9169]], "relaxed_in": "r²SCAN", "starting_structure": "a calculated one from the Alexandria database"}, "values": {"filled_shells": {"Rh 4d": {"electrons_per_atom": 8.2, "centre_eV": -2.81, "lower_mark_eV": -5.6, "upper_mark_eV": -0.5}, "Ir 5d": {"electrons_per_atom": 7.8, "centre_eV": -3.56, "lower_mark_eV": -6.7, "upper_mark_eV": -0.7}, "Pt 5d": {"electrons_per_atom": 8.9, "centre_eV": -3.77, "lower_mark_eV": -6.4, "upper_mark_eV": -0.9}}, "states_at_the_fermi_level_per_eV_per_atom": 1.65, "mean_states_per_eV_per_atom_in_ranges_from_the_fermi_level": {"−1.5 to 0 eV": 1.22, "−0.3 to 0 eV": 1.48, "0 to 0.3 eV": 1.62, "0 to 1.5 eV": 0.79}, "shares_at_the_fermi_level_percent": {"Pt 5d": 51, "Rh 4d": 39, "Ir 5d": 6, "the rest": 4}, "states_at_the_fermi_level_per_eV_per_atom_of_its_element": {"Rh 4d": 1.92, "Ir 5d": 1.19, "Pt 5d": 1.45}}, "ground_state": {"method": "r²SCAN", "program": "our DFT code", "energy_above_hull_meV_per_atom": 46, "magnetic_order": "none"}, "notes_on_the_results": {"notes": ["Within 1.5 eV of the Fermi level the density of states, per eV and atom and averaged over about 0.1 eV, is highest (1.72) at +0.05 eV. Within 1.5 eV of the Fermi level it is lowest (0.26) at the upper end of that range."]}, "run_times": {"this_property": ["Our DFT code, r²SCAN single point with density of states (12 atoms, 675 k-points, 2,187-point k-mesh for the density of states): 28 s on 16 vCPUs (AMD EPYC)."]}}